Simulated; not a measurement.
{"formula": "C12H16CdK2N12O16", "space_group": "C2/m", "property": "electric field gradients and quadrupole couplings", "method": {"name": "r²SCAN+rVV10", "program": "dft", "known_error": "In our tests on 74 crystals, 83 quadrupole couplings of various elements lay typically 10% from the measured ones, and within 25% four times in five, though small ones can be far off."}, "notes": ["The gradients are for atoms at rest. Vzz is the tensor's principal value of largest size. A coupling is the size of eQVzz/h, for the isotope's tabulated quadrupole moment Q (Stone, IAEA, INDC(NDS)-0833, 2021). A site's number counts its element's sites in the structure's order.", "Our tests had no ²H, and no ¹⁴N in a molecule. Where water or a CH₃, NH₃ or NH₄ group turns, a measured coupling is an average, and can be far smaller.", "The remaining notes are on the crystal's structure and ground state.", "The gap in r²SCAN+rVV10 is typically 20 to 30% too narrow, by our tests."], "caution": "Some of these results are doubtful; see the notes after them.", "values": {"sites": {"K": {"Vzz_1e21_V_per_m2": -0.89, "asymmetry": 0.22, "isotope": "39K", "quadrupole_coupling_size_MHz": 1.29, "highest_NQR_line_MHz": 0.651}, "Cd": {"Vzz_1e21_V_per_m2": -8.3, "asymmetry": 0.81}, "C1": {"Vzz_1e21_V_per_m2": 2.62, "asymmetry": 0.56}, "C2": {"Vzz_1e21_V_per_m2": 2.54, "asymmetry": 0.6}, "C3": {"Vzz_1e21_V_per_m2": 2.79, "asymmetry": 0.64}, "C4": {"Vzz_1e21_V_per_m2": 2.7, "asymmetry": 0.66}, "O1": {"Vzz_1e21_V_per_m2": -14.1, "asymmetry": 0.46, "isotope": "17O", "quadrupole_coupling_size_MHz": 8.73, "highest_NQR_line_MHz": 2.52}, "O2": {"Vzz_1e21_V_per_m2": -13.7, "asymmetry": 0.48, "isotope": "17O", "quadrupole_coupling_size_MHz": 8.46, "highest_NQR_line_MHz": 2.44}, "O3": {"Vzz_1e21_V_per_m2": -12.0, "asymmetry": 0.9, "isotope": "17O", "quadrupole_coupling_size_MHz": 7.42, "highest_NQR_line_MHz": 1.99}, "O4": {"Vzz_1e21_V_per_m2": -12.3, "asymmetry": 0.82, "isotope": "17O", "quadrupole_coupling_size_MHz": 7.6, "highest_NQR_line_MHz": 2.07}, "O5": {"Vzz_1e21_V_per_m2": -12.3, "asymmetry": 0.79, "isotope": "17O", "quadrupole_coupling_size_MHz": 7.6, "highest_NQR_line_MHz": 2.08}, "O6": {"Vzz_1e21_V_per_m2": -13.1, "asymmetry": 0.66, "isotope": "17O", "quadrupole_coupling_size_MHz": 8.11, "highest_NQR_line_MHz": 2.27}, "N1": {"Vzz_1e21_V_per_m2": 5.73, "asymmetry": 0.22, "Vzz_axis": "at 30° to its shortest bond (to C)", "isotope": "14N", "quadrupole_coupling_size_MHz": 2.83, "highest_NQR_line_MHz": 2.28}, "N2": {"Vzz_1e21_V_per_m2": 5.95, "asymmetry": 0.61, "Vzz_axis": "at 30° to its shortest bond (to C)", "isotope": "14N", "quadrupole_coupling_size_MHz": 2.94, "highest_NQR_line_MHz": 2.65}, "N3": {"Vzz_1e21_V_per_m2": -6.41, "asymmetry": 0.48, "Vzz_axis": "at 89° to the line to its nearest atom, an H", "isotope": "14N", "quadrupole_coupling_size_MHz": 3.17, "highest_NQR_line_MHz": 2.75}, "N4": {"Vzz_1e21_V_per_m2": -6.41, "asymmetry": 0.49, "Vzz_axis": "at 90° to the line to its nearest atom, an H", "isotope": "14N", "quadrupole_coupling_size_MHz": 3.17, "highest_NQR_line_MHz": 2.76}, "H1": {"Vzz_1e21_V_per_m2": 3.43, "asymmetry": 0.11, "isotope": "2H", "quadrupole_coupling_size_MHz": 0.237, "highest_NQR_line_MHz": 0.184}, "H2": {"Vzz_1e21_V_per_m2": 2.52, "asymmetry": 0.22, "isotope": "2H", "quadrupole_coupling_size_MHz": 0.174, "highest_NQR_line_MHz": 0.14}, "H3": {"Vzz_1e21_V_per_m2": 2.58, "asymmetry": 0.21, "isotope": "2H", "quadrupole_coupling_size_MHz": 0.178, "highest_NQR_line_MHz": 0.143}, "H4": {"Vzz_1e21_V_per_m2": 3.37, "asymmetry": 0.11, "isotope": "2H", "quadrupole_coupling_size_MHz": 0.233, "highest_NQR_line_MHz": 0.181}}}, "structure": {"cell": {"a": 10.458, "b": 16.111, "c": 6.831, "beta": 97.85}, "sites": [["K", "4i", 0.3574, 0, 0.2171], ["Cd", "2a", 0, 0, 0], ["C", "4g", 0, 0.3164, 0], ["C", "4h", 0, 0.3176, 0.5], ["C", "8j", 0.1021, 0.1855, 0.5927], ["C", "8j", 0.1044, 0.1842, 0.0889], ["O", "4g", 0, 0.3923, 0], ["O", "4h", 0, 0.3935, 0.5], ["O", "4i", 0.1044, 0, 0.3308], ["O", "4i", 0.1928, 0, 0.8614], ["O", "8j", 0.1988, 0.1496, 0.6805], ["O", "8j", 0.2021, 0.1483, 0.1713], ["N", "4g", 0, 0.1425, 0], ["N", "4h", 0, 0.1432, 0.5], ["N", "8j", 0.1007, 0.2711, 0.591], ["N", "8j", 0.1013, 0.27, 0.0887], ["H", "8j", 0.071, 0.0487, 0.3935], ["H", "8j", 0.178, 0.302, 0.6699], ["H", "8j", 0.1789, 0.3014, 0.1649], ["H", "8j", 0.1981, 0.0493, 0.7785]], "relaxed_in": "r²SCAN+rVV10", "starting_structure": "a measured one from the Crystallography Open Database"}, "ground_state": {"method": "r²SCAN+rVV10", "program": "dft", "energy_above_hull_meV_per_atom": 0, "magnetic_order": "none"}, "notes_on_the_results": {"notes": ["By Löwdin's projections, N2's p orbital along the axis of Vzz holds 1.12 electrons, and the two across it 1.47 each on average; N3's p orbital along the axis of Vzz holds 1.58 electrons, and the two across it 1.26 each on average; N4's p orbital along the axis of Vzz holds 1.58 electrons, and the two across it 1.26 each on average. These counts move charge from anions to cations, so they compare only between sites with like neighbours, and to about 0.03 electron. In our tests such counts followed large changes of a gradient, but not always those of about 10%.", "Where the asymmetry is near 1, Vzz's sign and axis say little."]}, "run_times": {"this_property": ["r²SCAN+rVV10 single point with electric field gradients (59 atoms, 80 k-points): 24 s on 16 vCPUs (AMD EPYC).", "r²SCAN+rVV10 single point (59 atoms, 80 k-points): 39 s on 16 vCPUs (AMD EPYC).", "Together these used 17 vCPU-minutes."]}}